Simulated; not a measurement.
{"material": "amorphous Si₅Se₆₃Te₃₂", "nominal_atomic_percent": {"Se": 63.0, "Si": 5.0, "Te": 32.0}, "how_its_cells_were_made": "A learned potential (a NEP) cooled 6 melts of about 100 atoms (starting temperature 1200 K) at 0.7 K/ps, under 0.3 GPa, and another, PET-MAD, annealed them. VASP, in r²SCAN+rVV10 without spin, then relaxed each glass's atoms and volume at 0 K. The melts were cooled under a load, which was chosen to bring six trial glasses near their measured densities. So fast a quench leaves more disorder than a real glass has, and the composition may really crystallise or unmix.", "cell": "Number 3 of 6. One cell's values scatter about the glass's.", "atoms_in_the_cell": {"Se": 63, "Si": 5, "Te": 32}, "structure": {"method": "A learned potential's quench, last relaxed in r²SCAN+rVV10 by our DFT code.", "cubic_cell_side_angstrom": 14.649, "positions_angstrom": {"Se": [[6.59, 9.65, 2.87], [3.59, 5.2, 5.42], [0.12, 7.38, 5.09], [13.08, 2.4, 9.65], [5.65, 0.54, 11.9], [0.4, 10.87, 11.02], [11.41, 8.32, 3.89], [6.67, 12.48, 0.14], [10.15, 10.79, 13.72], [0.28, 10.17, 8.78], [5.77, 3.09, 6.67], [11.88, 9.08, 1.7], [10.65, 4.72, 8.69], [3.2, 9.87, 1.09], [12.09, 7.85, 7.79], [4.51, 5.84, 9.05], [3.62, 1.62, 1.24], [12.97, 4.37, 0.03], [12.26, 10.99, 12.6], [13.42, 5.98, 11.02], [11.92, 2.16, 6.13], [3.78, 12.81, 5.86], [11.24, 14.59, 11.69], [2.07, 5.02, 3.39], [5.24, 14.35, 4.75], [6.47, 12.04, 2.43], [1.14, 13.53, 0.46], [6.93, 8.6, 9.66], [12.66, 13.33, 8.72], [5.07, 10.38, 12.12], [7.54, 2.57, 1.19], [3.42, 9.65, 9.11], [5.9, 5.65, 3.31], [7.3, 4.61, 0.03], [12.5, 12.83, 1.89], [12.72, 10.16, 7.94], [1.4, 6.7, 14.12], [5.4, 1.88, 9.99], [7.23, 7.81, 14.06], [9.54, 11.25, 9.9], [3.48, 9.17, 3.96], [9.91, 5.71, 1.75], [7.35, 7.2, 4.24], [2.73, 13.35, 9.22], [0.06, 8.61, 13.93], [7.54, 3.98, 7.88], [1.55, 3.57, 10.37], [9.58, 1.11, 8.94], [7.46, 13.71, 11.63], [0.09, 1.84, 2.47], [9.94, 5.46, 5.56], [12.95, 4.76, 3.9], [10.78, 3.64, 12.22], [0.5, 2.98, 6.0], [4.52, 13.34, 14.4], [0.52, 2.14, 13.57], [6.59, 11.93, 7.89], [2.23, 4.1, 7.08], [3.56, 8.76, 11.32], [12.65, 13.27, 13.05], [8.91, 9.18, 6.71], [14.22, 9.53, 1.44], [11.36, 11.56, 5.43]], "Si": [[12.06, 4.28, 10.44], [1.44, 1.16, 0.77], [7.98, 10.27, 8.56], [11.25, 2.53, 8.26], [11.07, 6.05, 3.68]], "Te": [[9.19, 0.17, 13.17], [1.47, 9.56, 5.41], [3.44, 4.2, 1.37], [14.23, 13.88, 6.65], [6.95, 7.51, 6.95], [5.14, 10.65, 6.04], [3.87, 7.68, 14.63], [1.93, 12.77, 2.77], [14.28, 6.59, 7.46], [10.44, 13.68, 7.56], [1.65, 0.63, 7.87], [3.13, 11.39, 13.45], [3.52, 7.71, 7.39], [6.71, 0.62, 6.55], [11.3, 7.63, 11.27], [0.92, 13.43, 11.04], [9.33, 11.84, 3.98], [14.23, 5.72, 1.92], [6.66, 3.18, 3.67], [11.85, 0.44, 2.81], [6.61, 4.1, 10.5], [1.45, 0.95, 4.53], [8.79, 9.54, 11.84], [9.56, 5.87, 12.61], [10.96, 3.43, 1.21], [5.23, 4.65, 13.14], [9.64, 2.93, 5.09], [2.45, 1.75, 11.86], [2.78, 5.75, 10.95], [13.86, 11.85, 3.8], [9.19, 14.57, 3.53], [8.45, 8.86, 1.3]]}}, "density": {"method": "The volume that VASP's r²SCAN+rVV10 gave after the learned potential's quench.", "known_error": "It was about 4% under the measured density in 32 chalcogenide glasses and films.", "g_per_cm3": 4.86}, "thermal_conductivity": {"method": "Calculated by the harmonic theory of Allen and Feldman, in r²SCAN+rVV10 without spin, by our plane-wave PAW DFT code. That relaxed the cell's atoms again at its volume, to 0.003 eV/Å, and found its force constants by perturbation theory, at 300 eV and Γ. They were interpolated to 4×4×4 wavevectors. The long-ranged forces of the Born charges are left out in this cell, where the filled and empty levels at that k-point, which may be a defect's, lie within 0.5 eV, and the levels there are smeared by 0.05 eV. A mode's diffusivity sums its couplings to the others by the heat flux, and we gave that sum's delta function a Gaussian's standard deviation of 0.31 meV, which is four spacings of the lower half of the modes. The modes have Bose–Einstein statistics, and the structure is frozen at every temperature. Anharmonicity, the long free paths of sound waves, any electrons' heat and a film's interfaces are left out.", "known_error": "It usually reads low, and it failed its check on changes. For about 35 chalcogenide glasses and films at room temperature, it gave a median of about 0.75 of the measured value, and 0.6 to 1.15 for eight in ten. Most bulk selenides read about 0.7, as did Ge₂Sb₂Te₅, the best-measured film, while one laboratory's films and two Te-rich glasses mostly read high. It followed the changes among bulk Ge–Ga–Se glasses, but among like tellurides it did worse than assuming none. Other temperatures are unchecked, and many such glasses soften or crystallise below 600 K.", "cautions": ["Some of these results are doubtful; see the notes after them."], "at_300_k_w_per_m_k": 0.146, "along_x_y_and_z_at_300_k_w_per_m_k": [0.135, 0.143, 0.16], "by_temperature_w_per_m_k": {"100 K": 0.138, "150 K": 0.143, "200 K": 0.145, "250 K": 0.145, "300 K": 0.146, "400 K": 0.146, "500 K": 0.147, "600 K": 0.147}, "notes_on_the_results": {"cautions": ["In this cell, some interpolated modes away from Γ are imaginary, and are left out."]}}, "run_times": ["r²SCAN+rVV10 relaxation, perturbation theory and Allen–Feldman sums in our DFT code (100 atoms): 1,336 s on 16 vCPUs (AMD EPYC)."]}